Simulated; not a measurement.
{"formula": "Rb2Li4BiSb", "space_group": "Pmm2", "property": "relaxed structure and formation energy", "method": {"name": "r²SCAN+rVV10", "program": "dft"}, "notes": ["A learned potential took the relaxation's first steps, and DFT finished it. No distortion of lower symmetry was looked for, except any that an order of spins or orbitals brings, so the crystal may be unstable against one.", "The values with spin–orbit coupling rest on a further run, with no atom moved. All the others leave it out.", "The hull is built from a list of measured and predicted phases of these elements, in the same method. Most of those were relaxed by a learned potential and then loosely by DFT, which in a few left the potential's cell as it was.", "Without spin–orbit coupling, which lowers free atoms of Tl, Pb, Bi and Po, the cohesive energy is too high.", "A label such as Rb1 counts that element's sites, in the structure's order.", "Our list of phases has no other structure of this formula, so none was compared.", "Without spin–orbit coupling, the gap in r²SCAN+rVV10 of a compound of Pb, Bi or Po can be far wider than the real one, as it is in PbTe and Bi₂Te₃.", "With spin–orbit coupling a gap in r²SCAN+rVV10 is usually too narrow, so it needn't be nearer the real one than the gap without."], "structure": {"cell": {"a": 4.821, "b": 7.353, "c": 6.734}, "sites": [["Rb", "1a", 0, 0, 0], ["Rb", "1d", 0.5, 0.5, 0.2155], ["Li", "2g", 0, 0.1893, 0.5109], ["Li", "2h", 0.5, 0.3047, 0.6962], ["Bi", "1b", 0, 0.5, 0.7677], ["Sb", "1c", 0.5, 0, 0.4484]], "relaxed_in": "r²SCAN+rVV10", "before_relaxation": {"source": "a calculated one from the Open Quantum Materials Database", "space_group": "Pmm2", "cell": {"a": 4.802, "b": 7.343, "c": 6.716}, "sites": [["Rb", "1a", 0, 0, 0], ["Rb", "1d", 0.5, 0.5, 0.213], ["Li", "2g", 0, 0.1885, 0.5114], ["Li", "2h", 0.5, 0.3052, 0.6925], ["Bi", "1b", 0, 0.5, 0.7663], ["Sb", "1c", 0.5, 0, 0.4464]]}}, "values": {"formation_energy_eV_per_atom": -0.641, "energy_above_hull_meV_per_atom": 1, "cohesive_energy_eV_per_atom": 2.33, "band_gap_eV": 0.92, "gap_is_direct": true, "least_direct_gap_eV": 0.92, "density_g_per_cm3": 3.68, "volume_Å3_per_atom": 29.84, "magnetic_order": "none", "formation_energy_with_spin_orbit_eV_per_atom": -0.633, "band_gap_with_spin_orbit_eV": 0.75, "least_direct_gap_with_spin_orbit_eV": 0.75, "dimensions_of_bonding": 3, "is_polar": true, "nearest_neighbours_Å": {"Li–Li": 2.78, "Li–Sb": 2.79, "Li–Bi": 2.85, "Rb–Li": 3.54}, "neighbours": {"Rb1": "8 Li (2 at 3.58, 2 at 3.71 and 4 at 3.87 Å), 2 Sb at 3.86 Å, 2 Bi at 4.00 Å and 4 Rb at 4.63 Å [2 more Sb at 4.43 Å]", "Rb2": "8 Li (2 at 3.54, 2 at 3.78 and 4 at 3.87 Å), 2 Bi at 3.86 Å, 2 Sb at 4.00 Å and 4 Rb at 4.63 Å [2 more Bi at 4.43 Å]", "Li1": "3 Li (1 at 2.78 and 2 at 2.84 Å), 2 Sb at 2.81 Å, 1 Bi at 2.87 Å and 4 Rb (1 at 3.58, 1 at 3.71 and 2 at 3.87 Å)", "Li2": "1 Sb at 2.79 Å, 3 Li (2 at 2.84 and 1 at 2.87 Å), 2 Bi at 2.85 Å and 4 Rb (1 at 3.54, 1 at 3.78 and 2 at 3.87 Å)", "Bi": "6 Li (4 at 2.85 and 2 at 2.87 Å) and 4 Rb (2 at 3.86 and 2 at 4.00 Å) [2 more Rb at 4.43 Å]", "Sb": "6 Li (2 at 2.79 and 4 at 2.81 Å) and 4 Rb (2 at 3.86 and 2 at 4.00 Å) [2 more Rb at 4.43 Å]"}, "lowest_mixture_of_other_formulas": [{"formula": "RbLi2Bi", "space_group": "Pmmn", "share_of_atoms": 0.5, "formation_energy_eV_per_atom": -0.6, "structure_is_from": "OQMD"}, {"formula": "RbLi2Sb", "space_group": "Pmmn", "share_of_atoms": 0.5, "formation_energy_eV_per_atom": -0.684, "structure_is_from": "OQMD"}], "energy_above_that_mixture_meV_per_atom": 1}, "notes_on_the_results": {"notes": ["The formation energy is relative to bcc Rb, bcc Li, rhombohedral Bi and rhombohedral Sb.", "The relaxed crystal is itself among the listed phases, one from OQMD.", "No moments survive from a start with parallel spins.", "The band gap is direct, at Γ.", "Spin–orbit coupling changes the gap by at most a third, and on average narrows the direct gaps by under a third of the least one, so the bands are taken not to be inverted by it."], "on_the_method": {"known_error": "On compounds with a large volume per atom in our tests, it missed measured formation enthalpies by 0.06 eV per atom and volumes by 1.7% on average. Its competing phases and elements may have used any of our builds. Put on one zero, their energies agreed within 0.13 meV per atom in nine of ten, but about one magnetic run in fifty ended in another state."}}, "run_times": {"relaxation_and_ground_state": ["The learned potential PET-MAD, first guess at the structure, which DFT may not use (8 atoms): 9 s on 4 vCPUs (AMD EPYC).", "r²SCAN+rVV10 single point, 3 runs (8 atoms): from 12 s (48 k-points) to 22 s (160 k-points) on 4 vCPUs (Intel Xeon), summing to 51 s.", "r²SCAN+rVV10 relaxation (8 atoms, 72 k-points, 6 steps): 18 s on 4 vCPUs (Intel Xeon).", "r²SCAN+rVV10 single point with band energies (8 atoms, 120 k-points, bands at 116 k-points): 8 s on 16 vCPUs (AMD EPYC).", "r²SCAN+rVV10 single point with band energies (8 atoms, 120 k-points, bands at 4 k-points): 20 s on 4 vCPUs (Intel Xeon).", "r²SCAN+rVV10+SOC single point with band energies, 2 runs (8 atoms, 48 k-points): 8 s (bands at 14 k-points) and 17 s (with a search for the band edges over many further k-points) on 16 vCPUs.", "Together these used 15 vCPU-minutes."]}}